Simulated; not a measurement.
{"defect": "interstitial H", "place": "4.0 Å inside the electrode from interface 1", "stack": "amorphous HfO₂ between Ti₃AlC(001) electrodes", "series": ["Interstitial H, in a stack of amorphous HfO₂ between Ti₃AlC(001) electrodes, by its depth", "Interstitial H inside the electrode, for amorphous HfO₂ between electrodes, by the electrode"], "model": "The clean cell has 285 atoms and an area of 139 Å², with sides of 11.8 and 11.8 Å. It repeats the electrode and the oxide with no vacuum, so it's a shorted capacitor with two interfaces, whose outer planes of metal are 18.5 Å apart. The electrode is 5 atomic planes of cubic antiperovskite Ti₃AlC(001), ending in its planes of Ti and Al, as a stand-in for TiAlC. It has r²SCAN's lattice. The oxide has its exact formula, with no further oxygen for the electrode. So thin a glass lies partly in layers along the electrodes. The learned potential PET-MAD melted the oxide and cooled it over 19 ps to its bulk's density, with springs that kept the electrode whole and the layers from mixing. r²SCAN took the lowest of 3 such stacks, tried 14 local disturbances on it (none of the last round lowered it by over 0.06 eV), and relaxed its atoms and period. It is one model, and a real interface has many structures. A barrier comes from a straight line through the oxide's inner potentials, extended towards the metal, though in a glass they can bend. ", "method": "Plane-wave PAW DFT, with waves that fade out about a cutoff of 510 eV and end at 561, a shifted 2×2×1 k-mesh and 0.2 eV of Gaussian smearing, extrapolated to none. The meta-GGA r²SCAN relaxed all the atoms. The screened hybrid HSE06, the meta-GGA LAK and the GGA PBEsol are single points on its structures. Each functional's last run had a search for lower electronic states, and a free spin unless a note says otherwise. A hybrid gives the oxide the widest gap of these, and is the least suited to the metal. The learned potential PET-MAD tried it in 14 voids of this region, and relaxed 21 more starts around the best. r²SCAN relaxed 5 of the resulting forms. Before r²SCAN's lowest form was chosen, another learned potential relaxed 64 distortions of the best so far, and r²SCAN relaxed 2 of the new forms that it gave. The lattice is the clean stack's. Every formation energy includes r²SCAN's step to a 4×4×1 mesh, which is −0.00 eV. The oxide's band edges are its bulk's in the same functional, lined up by the potential at its inner atoms. A glass's lie in the tails of its bands. The cell is neutral, so any charge on the defect comes from the electrodes, whose Fermi level sets it. Every value is for this cell's 7.2 × 10¹³ defects per cm², with no correction to a lone defect. Inside the oxide that density favours smaller charges, lowers a positive defect's levels and raises a negative one's. No value has vibrations or temperature.", "known_errors": "Against 10 measured barriers for electrons, in stacks with stoichiometric interfaces, HSE06 was 1.34 eV off on average (42% of their size), mostly too low. That failed our check, as it did no better between like cases than predicting no change. Against 8 measured barriers for electrons, in stacks with oxidised interfaces, HSE06 was 0.80 eV off on average (25% of their size), mostly too low. That failed our check, as it did no better between like cases than predicting no change. A defect's shift of the barrier had the measured sign in 9 of 9 cases in HSE06, as a median over sites, though 7 of those medians were under 0.1 eV. No formation energy or size of a shift was checked. Where this model's barriers differ from a real gate's, a defect inside the oxide can take another charge there, and its energy differs by about its charge times that. In r²SCAN, doubling the cell's area (at one k-point) lowered the formation energies of charged defects inside the oxide by 0.07 to 0.21 eV in HfO₂ (four cases, averaging 3.5% of their mean size) and by 0.4 to 0.5 eV in SiO₂ (three, 23%). It moved two in amorphous Al₂O₃ by −0.1 and +0.7 eV, the second of which had rebuilt the small cell's glass, and two at an interface by up to 0.06 eV. A harder search, from other random starts, agreed within 0.02 eV in 22 of 23 sampled cases, and lowered one O vacancy in a glass by 1.4 eV (23%). Both used only PET-MAD. Further starts from another learned potential lowered 5 of 50 cases by over 0.1 eV, by a median of 0.4 eV (19%) and up to 4.8, and the method says whether this case had those. No search annealed, so a lower form can still be missed, above all in a glass.", "notes": ["In r²SCAN and PBEsol the oxide's inner atoms hold a little charge at the Fermi level, in the tails of the electrode's states or in states of their own.", "With a free spin HSE06 makes a false magnet of this electrode (0.10 μB on its average atom), so its values here have no spin."], "conventions": "A formation energy exchanges atoms with H₂ molecules. Edges and peaks count from the Fermi level, and the near atoms' places from the defect, with z rising through the oxide from interface 1 to 2. The barrier runs from the Fermi level to the oxide's conduction edge. The bands' shift fades towards a far electrode because the two are shorted. The barrier's shift follows that of the bands back to the nearer interface, and a positive one raises the electrode's effective work function.", "formation_energy_eV": {"HSE06": -0.04, "LAK": 0.09, "r²SCAN": -0.04, "PBEsol": -0.26}, "electron_barrier_of_the_clean_interface_eV": {"HSE06": 1.19, "LAK": 0.94, "r²SCAN": 0.91, "PBEsol": 0.75}, "shift_of_that_barrier_eV": {"HSE06": 0.02, "LAK": 0.03, "r²SCAN": 0.02, "PBEsol": 0.02}, "agreement_of_the_functionals": {"formation_energy": "opposite signs, with a spread of 0.35 eV", "shift_of_the_barrier": "within 0.02 eV of zero in some, with a spread of 0.01 eV"}, "relaxed_structure": {"r²SCAN": {"bonds_angstrom": {"H286": {"Ti32": 1.96, "Ti72": 2.05, "Ti50": 2.13, "Ti44": 2.22}}, "largest_move_of_a_host_atom_angstrom": {"within 5 Å": 0.09, "beyond": 0.01}, "near_atoms_angstrom": {"H286": [0.0, 0.0, 0.0], "Ti32": [0.12, 0.11, -1.96], "Al51": [-1.37, -1.42, -0.01], "Ti72": [0.17, 0.12, 2.04], "Ti50": [-1.48, 1.53, 0.0], "Ti44": [1.64, -1.5, 0.02], "Al49": [1.74, 1.67, -0.03], "C24": [1.62, -1.31, -2.05], "C73": [-1.29, 1.6, 2.09], "C33": [-1.31, 1.6, -2.08], "C64": [1.63, -1.33, 2.09], "Ti74": [-2.71, 0.06, 2.22], "Ti25": [0.15, -2.82, -2.16], "Ti65": [0.14, -2.81, 2.21], "Ti71": [0.19, 3.08, 1.85], "Ti34": [-2.82, 0.15, -2.26], "Ti31": [0.2, 3.08, -1.91]}}}, "other_minima_without_the_electronic_search": {"r²SCAN": [{"eV_higher": 0.06, "bonded_to": "four Ti and one Al"}, {"eV_higher": 0.43, "bonded_to": "three Ti and one Al"}]}, "electrons": {"HSE06": {"oxide_edges_nearest_the_defect_in_the_clean_stack_eV": {"valence": -4.36, "conduction": 1.19}, "bader_charges": {"H286": -0.9, "Ti32": 1.28, "Ti72": 1.27, "Ti50": 1.25, "Ti44": 1.28}, "their_changes_from_the_clean_stack": {"Ti32": 0.03, "Ti72": 0.02, "Ti50": 0.03, "Ti44": 0.02}, "shift_of_the_oxide's_bands_eV_by_distance_from_that_interface": {"4 Å": 0.01, "6 Å": 0.02, "9 Å": 0.02, "12 Å": 0.02, "14 Å": 0.01}}, "LAK": {"oxide_edges_nearest_the_defect_in_the_clean_stack_eV": {"valence": -3.65, "conduction": 0.94}, "bader_charges": {"H286": -0.95, "Ti32": 1.42, "Ti72": 1.4, "Ti50": 1.39, "Ti44": 1.41}, "their_changes_from_the_clean_stack": {"Ti32": 0.03, "Ti72": 0.01, "Ti50": 0.02, "Ti44": 0.01}, "spin_on_the_near_atoms_muB": 0.05, "shift_of_the_oxide's_bands_eV_by_distance_from_that_interface": {"4 Å": 0.01, "6 Å": 0.02, "9 Å": 0.02, "12 Å": 0.02, "14 Å": 0.01}}, "r²SCAN": {"oxide_edges_nearest_the_defect_in_the_clean_stack_eV": {"valence": -3.54, "conduction": 0.91}, "bader_charges": {"H286": -0.91, "Ti32": 1.29, "Ti72": 1.27, "Ti50": 1.26, "Ti44": 1.28}, "their_changes_from_the_clean_stack": {"Ti32": 0.04, "Ti72": 0.02, "Ti50": 0.02, "Ti44": 0.02}, "spin_on_the_near_atoms_muB": 0.04, "shift_of_the_oxide's_bands_eV_by_distance_from_that_interface": {"4 Å": 0.01, "6 Å": 0.02, "9 Å": 0.02, "12 Å": 0.02, "14 Å": 0.01}}, "PBEsol": {"oxide_edges_nearest_the_defect_in_the_clean_stack_eV": {"valence": -3.14, "conduction": 0.75}, "bader_charges": {"H286": -0.83, "Ti32": 1.13, "Ti72": 1.11, "Ti50": 1.1, "Ti44": 1.12}, "their_changes_from_the_clean_stack": {"Ti32": 0.04, "Ti72": 0.03, "Ti50": 0.03, "Ti44": 0.03}, "spin_on_the_near_atoms_muB": 0.0, "shift_of_the_oxide's_bands_eV_by_distance_from_that_interface": {"4 Å": 0.01, "6 Å": 0.01, "9 Å": 0.02, "12 Å": 0.01, "14 Å": 0.01}}}, "run_times": ["survey of an interstitial's places with the learned potential PET-MAD (286 atoms): 70 s on 16 vCPUs (Intel Xeon).", "search of the defect's forms with the learned potential PET-MAD (286 atoms): 175 s on 16 vCPUs (Intel Xeon).", "relaxation with r²SCAN (285 atoms): 162 s on 16 vCPUs (AMD EPYC).", "single point with r²SCAN, 3 runs (285 to 286 atoms): 2,310 to 9,069 s each on 32 vCPUs (AMD EPYC, AMD EPYC 9755).", "relaxation with r²SCAN, 8 runs (285 to 286 atoms): 1,094 to 3,462 s each on 32 vCPUs (AMD EPYC, AMD EPYC 9755, Intel Xeon).", "relaxations with a learned potential, and not DFT (286 atoms): 8 s on one shared H100.", "single point with r²SCAN (285 atoms): 148 s on one H200.", "single point with r²SCAN (286 atoms): 122 s on one H100.", "single point with HSE06, 2 runs (285 atoms): 116 to 978 s each on one H200.", "single point with HSE06 (286 atoms): 115 s on one H100.", "single point with LAK, 2 runs (285 to 286 atoms): 3,416 to 11,872 s each on 32 vCPUs (AMD EPYC, Intel Xeon).", "single point with PBEsol, 2 runs (285 to 286 atoms): 959 to 1,616 s each on 32 vCPUs (AMD EPYC 9755, Intel Xeon)."]}